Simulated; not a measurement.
{"formula": "Li2CeI8", "space_group": "C2/m", "property": "Bader charges", "method": {"name": "r²SCAN+rVV10, with Bader's analysis of the density", "program": "our DFT code", "known_error": "In our tests on over 100 crystals, our DFT code's and VASP's mean charges of an element differed by 0.01 e in the median, and by about 0.3 e at most, in perchlorates, where our DFT code's match a calculation with all the electrons."}, "notes": ["Sites are numbered by element in the order of the structure's list, and are given only where an element's atoms differ by 0.05 e or more.", "A Bader charge is not an oxidation state: in a salt it's usually smaller, and in an alloy it also counts how the atoms share the space.", "Our own script averages the atoms' charges, and gives any maximum of the density on a bond between two like atoms of a non-metal or metalloid to those atoms.", "The values leave out spin–orbit coupling.", "The remaining notes are on the crystal's structure and ground state.", "r²SCAN leaves the 4f electron of trivalent Ce at the Fermi level, which can make an insulator a metal. A partly filled 4f shell has several states in r²SCAN, and a calculation can end in one that is up to 0.1 eV per atom above the lowest.", "With spin–orbit coupling a gap in r²SCAN+rVV10 is usually too narrow, so it needn't be nearer the real one than the gap without."], "caution": "The crystal's structure or ground state is in some doubt; see the notes after the results.", "structure": {"cell": {"a": 12.235, "b": 12.39, "c": 7.007, "beta": 112.14}, "sites": [["Li", "4i", 0.2226, 0, 0.7467], ["Ce", "2a", 0, 0, 0], ["I", "4i", 0.2413, 0, 0.3669], ["I", "4i", 0.4276, 0, 0.1125], ["I", "8j", 0.0964, 0.1706, 0.8045]], "relaxed_in": "r²SCAN+rVV10", "starting_structure": "a calculated one from the Alexandria database"}, "values": {"mean_charges_e": {"Li": 0.89, "Ce": 1.86, "I": -0.46}, "charges_of_unlike_sites_e": {"I1": -0.57, "I2": -0.12, "I3": -0.57}, "mean_basin_volumes_Å3": {"Li": 4.2, "Ce": 20.4, "I": 51.9}}, "ground_state": {"method": "r²SCAN+rVV10", "program": "our DFT code", "energy_above_hull_meV_per_atom": 92, "magnetic_order": "none"}, "notes_on_the_results": {"notes": ["The basins leave out 10% of the cell, where the density is under 0.001 electrons per bohr³.", "The remaining notes are on the crystal's structure and ground state.", "At its size, the gap in r²SCAN+rVV10 is typically 20 to 40% too narrow, by our tests, and can be under half the real one.", "Its Ce comes out tetravalent, with no moment, which is doubtful in a compound without N, O, F or Cl: in our tests Ce was trivalent in all 30 such compounds that had a gap and a measured structure, though most of their formulas ask for that. So the real crystal, if it exists, may have moments on Ce, and then a narrower gap or none, whatever the method's usual error."]}, "run_times": {"this_property": ["Our DFT code, r²SCAN+rVV10 single point with Bader charges (11 atoms, 90 k-points): 63 s on 16 vCPUs (Intel Xeon)."]}}